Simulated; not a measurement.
{"formula": "YNi6Si4", "space_group": "P-6m2", "property": "electron–phonon coupling and superconductivity", "method": {"name": "Harmonic phonons and their coupling to the electrons by linear response in r²SCAN, without spin–orbit coupling, and then the isotropic Eliashberg equations, with an assumed μ* of 0.13, the conventional value (arXiv:cond-mat/9604124), which we take at the phonons' root mean square energy", "program": "dft", "known_error": "In our tests on 39 superconductors it gave 0.3 to 5.5 times the measured transition temperature, and typically 1.3 times, on 20 its λ was typically 1.5 times the value inferred from experiment, and a few metals that hardly superconduct, or don't, got transitions of up to 12 K."}, "notes": ["The mesh of phonons stands for a supercell 11 Å wide. The electrons' smearing of 0.4 eV, with which the phonons were calculated, can hide a weak charge-density wave. For the sums over the Fermi surface, the phonons and their coupling were interpolated onto a much denser mesh.", "A transition temperature of zero means that none was found down to 0.1 K."], "structure": {"cell": {"a": 6.552, "c": 3.681}, "sites": [["Y", "1a", 0, 0, 0], ["Ni", "3j", 0.5352, 0.4648, 0], ["Ni", "3k", 0.2049, 0.7951, 0.5], ["Si", "1c", "1/3", "2/3", 0], ["Si", "3k", 0.8028, 0.1972, 0.5]], "relaxed_in": "r²SCAN", "starting_structure": "a calculated one from the Alexandria database"}, "values": {"electron_phonon_coupling_lambda": 0.29, "lambda_by_the_element_that_moves": {"Y": 0.03, "Ni": 0.17, "Si": 0.09}, "three_lowest_branches_share_of_lambda_percent": 21, "most_strongly_coupled_share_of_the_zone_that_gives_half_of_lambda_percent": 44, "superconducting_temperature_K": 0.0, "superconducting_temperature_at_other_mu_star_K": {"0.10": 0, "0.16": 0}, "superconducting_temperature_anisotropic_K": 0.0, "sommerfeld_coefficient_with_phonon_enhancement_mJ_per_K2_per_mol_of_formula_units": 17, "states_of_both_spins_at_fermi_level_per_eV_per_atom": 0.52, "plasma_energy_eV": 3.5, "root_mean_square_fermi_speed_1e6_m_per_s": 0.34, "coupling_weighted_logarithmic_mean_phonon_energy_meV": 23, "coupling_weighted_root_mean_square_phonon_energy_meV": 28, "lambda_times_mean_square_phonon_energy_meV2": 240, "phonon_energy_below_which_half_of_lambda_lies_meV": 22, "highest_phonon_energy_meV": 52}, "ground_state": {"method": "r²SCAN", "program": "dft", "energy_above_hull_meV_per_atom": 4, "magnetic_order": "none"}, "notes_on_the_results": {"notes": ["With an eighth of the points on the mesh for the Fermi surface, λ comes out within 1%. The density of states on the mesh for the Fermi surface is 5% above the converged one, so λ is probably about as much too high. The figure that is given for the states at the Fermi level is the converged one, and not the mesh's. The phonons' own mesh wasn't refined. At q = (0, 0, 0.5) and q = (0.5, 0, 0.5) in the reciprocal axes of the cell that is given, where a distortion would double the primitive cell, the phonons are merely interpolated, so an instability there could be missed."]}, "run_times": {"this_property": ["r²SCAN single point, 2 runs (11 atoms): 10 s (96 k-points) and 33 s (896 k-points) on 4 vCPUs (Intel Xeon).", "r²SCAN relaxation (11 atoms, 360 k-points, 2 steps): 11 s on 16 vCPUs (Intel Xeon).", "r²SCAN DFPT electron–phonon coupling with its ground state, Boltzmann resistivity and Eliashberg equations (11 atoms, 324 k-points, 12-point q-mesh, 6,144-point fine k- and q-mesh): 19 min on 60 vCPUs (Intel Xeon).", "Together these used 19 vCPU-hours."]}}